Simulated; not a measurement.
{"formula": "U2MnCo3Si4", "space_group": "P-4m2", "property": "Bader charges", "method": {"name": "r²SCAN, with Bader's analysis of the density", "program": "our DFT code", "known_error": "In our tests on over 100 crystals, our DFT code's and VASP's mean charges of an element differed by 0.01 e in the median, and by about 0.3 e at most, in perchlorates, where our DFT code's match a calculation with all the electrons."}, "notes": ["Sites are numbered by element in the order of the structure's list, and are given only where an element's atoms differ by 0.05 e or more.", "A Bader charge is not an oxidation state: in a salt it's usually smaller, and in an alloy it also counts how the atoms share the space.", "Our own script averages the atoms' charges, and gives any maximum of the density on a bond between two like atoms of a non-metal or metalloid to those atoms.", "Electrons between the atoms, as in an electride, count as an atom's unless the density has a maximum there.", "The values leave out spin–orbit coupling.", "The remaining notes are on the crystal's structure and ground state.", "r²SCAN puts the magnetic metals Cr, Fe and Co too low in energy beside many of their compounds, so one that has been made can seem unstable, most of all where that element is among its competing phases.", "A partly filled 5f shell has several states in r²SCAN, and a calculation can end in one that is up to 0.1 eV per atom above the lowest, with another gap and another ranking of the magnetic orders. In our tests, r²SCAN's volumes for metals with moments on uranium ran from 4% too small to 7% too large.", "DFT can miss strong correlation in the 5f bands of uranium, so the real states at the Fermi level may be quite different.", "r²SCAN can give a metal moments that are too large, or that the real one lacks, and can choose the wrong order."], "caution": "The crystal's structure or ground state is in some doubt; see the notes after the results.", "structure": {"cell": {"a": 3.918, "c": 9.66}, "sites": [["U", "2g", 0, 0.5, 0.259], ["Mn", "1a", 0, 0, 0], ["Co", "1b", 0.5, 0.5, 0], ["Co", "2g", 0, 0.5, 0.6246], ["Si", "1c", 0.5, 0.5, 0.5], ["Si", "1d", 0, 0, 0.5], ["Si", "2g", 0, 0.5, 0.8601]], "relaxed_in": "r²SCAN", "starting_structure": "a calculated one from the Alexandria database"}, "values": {"mean_charges_e": {"U": 1.56, "Mn": 0.24, "Co": -0.81, "Si": -0.23}, "charges_of_unlike_sites_e": {"Co1": -0.49, "Co2": -0.98, "Si1": 0.08, "Si2": 0.09, "Si3": -0.55}, "mean_basin_volumes_Å3": {"U": 19.1, "Mn": 12.3, "Co": 13.7, "Si": 14.1}}, "ground_state": {"method": "r²SCAN", "program": "our DFT code", "energy_above_hull_meV_per_atom": 77, "magnetic_order": "ferrimagnetic", "kind_of_order_is_decided_in_this_method": false}, "notes_on_the_results": {"notes": ["The remaining notes are on the crystal's structure and ground state.", "The ground state's moments on uranium are the spins alone, without the orbital moments that spin–orbit coupling brings. The real moments on uranium, and their order, may be quite different, and in many such metals they vanish.", "The magnetic order is undecided, since most of the net moment is that of Mn spins, alone or in chains or layers, on which the other spins' couplings largely cancel, and no order was obtained that differs only in that these alternate.", "In its magnetic order, a distortion strains the crystal by up to 0.6% and shifts atoms by up to 0.02 Å, which is averaged out in the structure that is given."]}, "run_times": {"this_property": ["Our DFT code, r²SCAN single point with Bader charges (10 atoms, 648 k-points, spin-polarised): 72 s on 16 vCPUs (AMD EPYC)."]}}